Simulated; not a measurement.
{"formula": "Sr2CaMnO6", "space_group": "Pm", "property": "magnetic moments under pressure", "method": {"name": "r²SCAN+U (U = 1.7 eV on Mn), from cells of slightly less and more volume with the shape and atoms relaxed, at 0 K", "program": "dft", "known_error": "In our tests of r²SCAN on three strongly magnetic metals, the net moment's fall with pressure was within 12% of the measured one in two of them, but three times too small in YFe₂, and in 29 crystals whose d ln m/d ln V was 1 or more, another meta-GGA found no magnetic order in half, and typically differed by a factor of two in the rest."}, "notes": ["The remaining notes are on the crystal's structure and ground state.", "r²SCAN+U can choose the wrong magnetic order, or give one to a crystal that really has none.", "With a U, an order of the d orbitals can distort a crystal far more than it really does."], "caution": "Some of these results are doubtful; see the notes after them.", "structure": {"cell": {"a": 5.671, "b": 8.235, "c": 5.735, "beta": 90.76}, "sites": [["Sr", "2c", 0, 0.2157, 0], ["Sr", "2c", 0.4965, 0.2197, 0.5072], ["Ca", "1a", 0.5013, 0, 0.0009], ["Ca", "1b", 0.0098, 0.5, 0.5353], ["Mn", "1a", 0.0026, 0, 0.5004], ["Mn", "1b", 0.5497, 0.5, 0.9882], ["O", "1a", 0.2262, 0, 0.7383], ["O", "1a", 0.2421, 0, 0.2784], ["O", "1a", 0.7673, 0, 0.7266], ["O", "1a", 0.7773, 0, 0.2638], ["O", "1b", 0.3519, 0.5, 0.2748], ["O", "1b", 0.3543, 0.5, 0.7439], ["O", "1b", 0.6034, 0.5, 0.3295], ["O", "1b", 0.8533, 0.5, 0.9017], ["O", "2c", 0.5343, 0.2742, 0.9977], ["O", "2c", 0.9917, 0.2327, 0.4896]], "relaxed_in": "r²SCAN+U (U = 1.7 eV on Mn)", "starting_structure": "a calculated one from the Open Quantum Materials Database"}, "values": {"log_moment_slope_with_log_volume": 0.61, "hydrostatic_bulk_modulus_GPa": 104}, "ground_state": {"method": "r²SCAN+U", "program": "dft", "energy_above_hull_meV_per_atom": 134, "magnetic_order": "ferrimagnetic"}, "notes_on_the_results": {"notes": ["With 2% less and more volume (steps of 0.02 in ln V), and the shape and atoms relaxed, in the same magnetic order, the pressure changes by +2.18 and −1.97 GPa, which is a bulk modulus of 104 GPa. Each 1% of volume changes a by 0.43%, b by 0.23% and c by 0.34%, and the angles too.", "The integral of the spin density's size, which is 0.39 μB per atom, changes by −1.22% when squeezed and by +1.21% when stretched, so d ln m/d ln V is 0.61. The net moment doesn't change.", "Its elastic constants didn't settle whether the structure is mechanically stable, and these results are for it with its symmetry kept.", "The remaining notes are on the crystal's structure and ground state.", "The crystal's relaxation began in space group Pmm2 with 20 atoms in the primitive cell, and didn't keep that symmetry.", "Against the structure on which the magnetic orders were first compared, the lowest one's relaxation strains the crystal by up to 1.2% and shifts atoms by up to 0.71 Å.", "The ground state's Fermi level lies about 0.4 eV below a gap of about 1.8 eV, with 2 holes between them for every 20 atoms.", "The crystal comes out as a metal with its U, which suits insulators: a U favours moments, and an order of charges or orbitals that would open a gap can be missed."]}, "run_times": {"this_property": ["r²SCAN+U relaxation in a fixed cell, 7 runs (40 atoms, 180 k-points, spin-polarised): from 6.2 min (4 steps) to 16 min (8 steps) on 16 vCPUs (Intel Xeon), summing to 77 min."]}}